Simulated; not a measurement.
{"formula": "GaSF", "space_group": "P3m1", "property": "refractive index and optical absorption", "method": {"name": "r²SCAN+rVV10 by independent particles, moved to HSE06's gap, without excitons, local fields, phonons or spin–orbit coupling", "program": "dft", "known_error": "In our tests on 54 crystals with direct gaps over 1.2 eV, it missed the refractive index measured below the gap by 3% on average, while Abbe numbers were about a quarter too high, and absorption near the edge was often only half the measured."}, "notes": ["Local fields would lower the index and the absorption most for light polarised perpendicular to its layers. In our tests on four layered semiconductors, that index less the one within the layers was 0.2 to 0.6 too high, so a large birefringence may be half the real one, and a small one many times too small or of the wrong sign.", "The remaining notes are on the crystal's structure and ground state.", "The gap in r²SCAN+rVV10 is typically 20 to 30% too narrow, by our tests."], "structure": {"cell": {"a": 3.634, "c": 4.999}, "sites": [["Ga", "1a", 0, 0, 0], ["S", "1b", "1/3", "2/3", 0.1831], ["F", "1a", 0, 0, 0.6484]], "relaxed_in": "r²SCAN+rVV10", "starting_structure": "a calculated one from the Alexandria database"}, "values": {"refractive_index_at_long_wavelengths": 1.98, "electronic_permittivity": 3.9, "refractive_index_at_589_nm": 2.03, "refractive_index_at_589_nm_by_polarisation": {"across c": 2.13, "along c": 1.82}, "birefringence_at_long_wavelengths": 0.276, "birefringence_at_589_nm": 0.315, "abbe_number": 24, "onset_of_direct_absorption_at_1_per_μm_eV": 4.56, "onset_above_band_gap_eV": 0.01, "onset_of_direct_absorption_at_10_per_μm_eV": 5.02, "direct_absorption_at_589_nm_per_μm": 0, "efficiency_of_an_ideal_solar_cell_0.5_μm_thick_by_direct_absorption_percent": 0.0}, "ground_state": {"method": "r²SCAN+rVV10", "program": "dft", "energy_above_hull_meV_per_atom": 139, "magnetic_order": "none"}, "notes_on_the_results": {"notes": ["Every transition is moved up by 0.68 eV, which makes the least direct gap 4.56 eV, as in HSE06. That is also its band gap.", "The transition across r²SCAN+rVV10's least direct gap, at Γ, is allowed: its Kane energy 2|p|²/m is 11.31 eV, as a mean over polarisations (17 across c and 0.00 along c). That is summed over the 2 transitions within about 0.03 eV of the lowest.", "Some polarisation reaches 1 per μm at 4.56 eV, and at 4.87 eV all of them do, a spread of 0.31 eV. By axis, it is first reached at 4.56 eV across c and 4.87 eV along c.", "Up to 12 eV, the mean ε₂, smoothed by 0.1 eV, has peaks of 9.6 at 6.6 eV, 6.7 at 7.8 eV, 4.7 at 9.4 eV and 4.0 at 11.2 eV.", "The onsets share the error of HSE06's gap. In our tests on crystals other than halides to which it gave 4 to 6 eV, HSE06 missed 14 measured band gaps by 0.4 eV on average, nearly always too narrow, and 28 edges of absorption by as much, either way."]}, "run_times": {"this_property": ["HSE06 single point with band energies (3 atoms, 100 k-points, bands at 3 k-points): 10 s on 16 vCPUs (AMD EPYC).", "r²SCAN+rVV10 single point with independent-particle optics (3 atoms, 288 k-points, 25 bands, k·p interpolation between the k-points): 14 s on 4 vCPUs (AMD EPYC).", "r²SCAN+rVV10 single point with independent-particle optics (3 atoms, 288 k-points, 1 k-point for the optics, 7 empty bands): 9 s on 4 vCPUs (AMD EPYC).", "Together these used 4.2 vCPU-minutes."]}}